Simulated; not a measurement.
{"formula": "Eu(SO4)(OH)", "space_group": "P2_1/c", "property": "relaxed structure and formation energy", "method": {"name": "r²SCAN", "program": "dft", "known_error": "On oxides and halides in our tests, it missed measured formation enthalpies by 0.07 eV per atom and volumes by 1% on average. Its competing phases and elements may have used any of our builds. Put on one zero, their energies agreed within 0.13 meV per atom in nine of ten, but about one magnetic run in fifty ended in another state."}, "notes": ["The hull is built from a list of measured and predicted phases of these elements, in the same method. Most of those were relaxed by a learned potential and then loosely by DFT, which in a few left the potential's cell as it was.", "A label such as O1 counts that element's sites, in the structure's order.", "Our list of phases has no other structure of this formula, so none was compared.", "r²SCAN puts Eu's filled 4f levels too high, which narrows the gap of a compound of divalent Eu or closes it, and its volume can be 5% too small. It also binds trivalent Eu too weakly, by about 0.6 eV for each Eu atom beyond its usual error, in our test against measurement.", "Beside the open 4f shell of trivalent Ce, Eu or Yb, the gap in r²SCAN usually opens at the 4f levels, and was 4 to 8 times too narrow in our tests on five oxides.", "r²SCAN can choose the wrong magnetic order, or give one to a crystal that really has none."], "caution": "Some of these results are doubtful; see the notes after them.", "values": {"formation_energy_eV_per_atom": -2.058, "energy_above_hull_meV_per_atom": 0, "cohesive_energy_eV_per_atom": 4.77, "band_gap_eV": 0.43, "gap_is_direct": false, "least_direct_gap_eV": 0.49, "density_g_per_cm3": 4.92, "volume_Å3_per_atom": 11.19, "magnetic_order": "ferromagnetic", "kind_of_order_is_decided_in_this_method": false, "net_moment_μB_per_formula_unit": 6.0, "dimensions_of_bonding": 3, "is_polar": false, "nearest_neighbours_Å": {"H–O": 0.97, "S–O": 1.46, "Eu–O": 2.34}, "neighbours": {"Eu": "9 O at 2.34 to 2.78 Å [1 more O at 3.44 Å]", "H": "1 O at 0.97 Å, facing 1 O at 2.32 Å (O–H···O 159°)", "S": "4 O (1 at 1.46, 2 at 1.47 and 1 at 1.51 Å)", "O1 and O5": "1 S at 1.47 to 1.51 Å and 2 Eu at 2.51 to 2.78 Å", "O2 and O4": "1 S at 1.46 to 1.47 Å and 1 Eu at 2.34 to 2.45 Å", "O3": "1 H at 0.97 Å and 3 Eu (1 at 2.39, 1 at 2.40 and 1 at 2.55 Å)"}, "shortest_distances_of_other_pairs_Å": {"Eu–Eu": 3.63}, "lowest_mixture_of_other_formulas": [{"formula": "Eu2(SO4)3", "space_group": "C2/c", "share_of_atoms": 0.398, "formation_energy_eV_per_atom": -2.111, "structure_is_by_analogy": true}, {"formula": "Eu2(SO4)3·8H2O", "space_group": "C2/c", "share_of_atoms": 0.32, "formation_energy_eV_per_atom": -1.5}, {"formula": "Eu2O2(SO4)", "space_group": "C2/c", "share_of_atoms": 0.281, "formation_energy_eV_per_atom": -2.566, "structure_is_from": "the Materials Project"}], "energy_above_that_mixture_meV_per_atom": -15}, "measured": ["Measured at an unlisted temperature: a = 4.419 Å, b = 12.280 Å, c = 6.980 Å and β = 111.01° (Ding et al., Acta Crystallographica E, 2006; COD 2211386). The relaxed volume is 1.3% larger. In the measured cell, the relaxed fractional coordinates put every atom but H within 0.04 Å of its measured place, and every H within 0.24 Å. A measured place of H is often rough, above all where it was found with X-rays, which hardly see H and put it too near the atom that it is bonded to.", "Measured: volume 11.05 Å³/atom (293 K, diffraction).", "Measured: volume 11.01 Å³/atom (90 K, diffraction)."], "structure": {"cell": {"a": 4.456, "b": 12.336, "c": 6.984, "beta": 111.12}, "sites": [["Eu", "4e", 0.1614, 0.063, 0.3015], ["H", "4e", 0.2064, 0.6533, -0.028], ["S", "4e", 0.4104, 0.1466, 0.892], ["O", "4e", 0.1969, 0.0692, 0.9506], ["O", "4e", 0.2377, 0.2493, 0.8268], ["O", "4e", 0.2287, 0.5829, 0.0379], ["O", "4e", 0.297, 0.6649, 0.4295], ["O", "4e", 0.4802, 0.0984, 0.7196]], "relaxed_in": "r²SCAN", "before_relaxation": {"source": "a measured one from the Crystallography Open Database", "space_group": "P2_1/c", "cell": {"a": 4.419, "b": 12.28, "c": 6.98, "beta": 111.01}, "sites": [["Eu", "4e", 0.1611, 0.0625, 0.3011], ["H", "4e", 0.203, 0.648, 0.004], ["S", "4e", 0.4082, 0.1475, 0.8915], ["O", "4e", 0.1955, 0.07, 0.9518], ["O", "4e", 0.2314, 0.2491, 0.8239], ["O", "4e", 0.2364, 0.5831, 0.0414], ["O", "4e", 0.2968, 0.6662, 0.4323], ["O", "4e", 0.4757, 0.0979, 0.7196]]}}, "notes_on_the_results": {"notes": ["DFT reaches this structure both by itself and after a learned potential has taken the relaxation's first steps. No distortion of lower symmetry was looked for, except any that an order of spins or orbitals brings, so the crystal may be unstable against one.", "Through its 9 O, Eu shares a face with 1 Eu, edges with 2 Eu, and corners with 2 Eu and 6 S. Through its 4 O, S shares corners with 6 Eu.", "The formation energy is relative to distorted bcc Eu (antiferromagnetic in r²SCAN), H₂ molecules, orthorhombic S₈ and O₂ molecules.", "The relaxed crystal is itself among the listed phases, one from the Materials Project, and the Materials Project or the COD lists a sample in its space group.", "Its Eu has a moment of about 6 μB, which marks it as trivalent, or nearly so. The real trivalent ion has no moment in its ground state, since its orbital moment, which is left out here, cancels its spin. r²SCAN also puts its one empty majority-spin 4f level at or just above the Fermi level, which closes any real gap or makes it far too narrow.", "The magnetic order is undecided, since the lowest states are too close to rank with confidence.", "The band gap is indirect, from the zone-boundary point k = (0.5, 0.5, −0.5) to the zone-boundary point k = (0, 0.5, 0). Both edges of the gap belong to the majority spin. The least direct gap within one spin lies at the zone-boundary point k = (0, 0.5, 0). Here k is in the reciprocal axes of the conventional cell."]}, "run_times": {"relaxation_and_ground_state": ["The learned potential PET-OMat, first guess at the structure, which DFT may not use (32 atoms): 10 s on 4 vCPUs (Intel Xeon).", "r²SCAN single point, 24 runs (spin-polarised): from 14 s (32 atoms, 60 k-points, light settings) to 71 s (32 atoms, 108 k-points) on 16 vCPUs, summing to 12 min.", "r²SCAN relaxation, 2 runs (32 atoms, spin-polarised, 9 steps): 38 s (30 k-points) and 45 s (48 k-points) on 16 vCPUs (AMD EPYC).", "r²SCAN single point with band energies, 2 runs (32 atoms, 108 k-points, spin-polarised): 46 s (bands at 54 k-points) and 74 s (bands at 140 k-points) on 16 vCPUs (AMD EPYC).", "Together these used 4.1 vCPU-hours."]}}